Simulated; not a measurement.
{"formula": "Mg3Pd4Zn4", "space_group": "I4/mmm", "property": "optical response and colour of a metal", "method": {"name": "r²SCAN", "program": "dft", "known_error": "In our tests on 21 metals, its reflectance near 633 nm missed the measured one by 4 percentage points in the median, but by 19 to 28 in copper, TiN and AuAl₂, and in an earlier test by 38 in VN."}, "notes": ["The spectrum is that of independent particles, without local fields or spin–orbit coupling. The free electrons' damping isn't calculated, but taken as 0.1 eV. The transitions between bands are smeared by 0.1 eV, and their lifetimes, which would smooth peaks and dips, are left out.", "A reflectance is a flat surface's at normal incidence, and the colour is that of its mirror reflection in daylight. They and ε are means over polarisations. The film is free-standing and has that mean ε, and the sunlight is AM1.5G. The sphere is far smaller than the wavelength, and a value for a range is a mean over photon energy. The dip is the lowest clear local minimum from 390 to 750 nm, and its place is only rough.", "The lowest plasmon is taken as the first energy at which ε₁ rises through zero with an ε₂ under 2, or under 5 if that zero is sharp. The strongest peak of energy loss can lie far higher. Over 8 eV ε₁ often grazes zero, so the plasmon can be many eV wide, and another zero could have counted. Its energy hasn't been tested against measurement."], "values": {"unscreened_plasma_energy_of_free_electrons_eV": 6.63, "least_unscreened_plasma_energy_over_polarisations_eV": 5.98, "polarisation_of_plasmon_and_onset": "across c", "lowest_plasmon_eV": 12.86, "interband_onset_eV": null, "reflectance_percent": {"450 nm": 51, "550 nm": 66, "633 nm": 80, "650 nm": 82}, "permittivity_at_633_nm": {"ε1": -13, "ε2": 6.6}, "dip_in_reflectance": {"wavelength_nm": 410, "reflectance_percent": 39}, "interband_ε2": {"0.5 eV": 71, "0.75 eV": 43, "1 eV": 33, "1.25 eV": 24, "1.5 eV": 12, "2 eV": 6.0, "3 eV": 6.3, "5 eV": 4.8}, "plasmonic_quality_−ε1/ε2_at_633_nm": 2.0, "colour_CIELAB": {"L*": 86, "a*": 3, "b*": 15, "C*": 16}, "sunlight_absorbed_by_an_opaque_piece_percent": 24, "daylight_through_a_10_nm_film_percent": 45, "width_of_hyperbolic_range_eV": 0.0, "absorption_of_a_small_sphere_in_water_um2_per_um3": {"400 to 700 nm": 31, "700 to 1350 nm": 2.0}, "mean_interband_ε2_from_800_to_2500_nm": 34}, "structure": {"cell": {"a": 3.165, "c": 33.256}, "sites": [["Mg", "2a", 0, 0, 0], ["Mg", "4e", 0, 0, 0.3598], ["Pd", "4e", 0, 0, 0.1869], ["Pd", "4e", 0, 0, 0.4515], ["Zn", "4e", 0, 0, 0.0885], ["Zn", "4e", 0, 0, 0.2714]], "relaxed_in": "r²SCAN", "starting_structure": "a calculated one from the Alexandria database"}, "ground_state": {"method": "r²SCAN", "program": "dft", "energy_above_hull_meV_per_atom": 50, "magnetic_order": "none"}, "notes_on_the_results": {"notes": ["The free electrons' plasma energy is 6.63 eV (6.9 across c and 6.0 along c). The plasmon is given for light polarised across c, where the crystal conducts best. That polarisation's ε₁ first rises through zero at 10.12 eV, but with an ε₂ of 2.1 that is too damped to count as a plasmon. With such a loss a zero counts only if its width is under a fifth of its energy, and this one's width is 8.06 eV. The lowest zero that is sharp, or has little loss, is the plasmon at 12.86 eV.", "Up to 8 eV, the mean ε₂ of the transitions between bands has a local peak of 8.6 at 4.0 eV. For light polarised across c, the ε₂ of the transitions between bands is already over 1 at 0.3 eV, the lowest energy that is looked at, so no onset is given. A clear window, in which it stays under 1 just above the plasmon, is looked for only where the plasmon lies under 5 eV.", "Between 0.5 and 5 eV, a small sphere of it in water absorbs with its most prominent peak at 2.79 eV, where its cross-section for each volume is 53 μm² per μm³ and ε is −2.9 + 4.2i for the polarisation that absorbs most. By 5 eV that cross-section has risen further, to 102. The sphere's plasmon needs ε₁ near −3.5 and a small ε₂.", "From 7.17 eV to 8 eV, the highest that is looked at, ε₁ is negative for one polarisation and positive for another, and that is the widest of several such stretches. But to count as hyperbolic it has to be larger in size than ε₂ in both, and no such range is 0.05 eV wide. Within that stretch it comes nearest at 7.32 eV, where ε is −0.43 + 3.2i across c and 0.13 + 2.8i along c.", "The remaining notes are on the crystal's structure and ground state.", "The crystal's relaxation began in space group Immm with 11 atoms in the primitive cell, and ended within 0.03 Å of the higher symmetry of space group I4/mmm."]}, "run_times": {"this_property": ["r²SCAN single point with independent-particle optics (11 atoms, 400 k-points, 100-point k-mesh for the optics, 150 bands, k·p interpolation between the k-points): 2.2 min on 4 vCPUs (AMD EPYC)."]}}